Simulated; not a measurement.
{"formula": "MgGeO3", "space_group": "R-3", "property": "point defect", "of": {"defect": "interstitial Mg"}, "method": {"name": "HSE06 supercell at one k-point, with the atoms held where r²SCAN left them after a search in PBEsol, and corrected for its size", "program": "VASP 6.6.1, with our DFT code for the band gap and the permittivities, and pydefect 0.10.1 for the correction", "known_error": "This sort of defect wasn't checked systematically, but donors' levels deeper than 0.1 eV were 0.3 eV from measured ones on average, and anion vacancies' 0.5 eV."}, "notes": ["Charges from +2 to 0 were calculated, in a supercell of 80 atoms whose images lie 9.9 Å apart. There, at one mean-value k-point, away from Γ, VASP relaxed seven defect structures with PBEsol, and then, with r²SCAN, the best at each charge that the defect held. A relaxation stops, often at its first step in the second functional, once it is predicted to gain under 4 meV more in the first or 8 meV in the second, and that gain is counted. One that runs out of steps may have up to 50 meV left. The size correction (after Kumagai and Oba) uses a static permittivity of 10.2.", "Only its likeliest places were calculated, so a lower one may have been missed. Only the nearest neighbours are listed, so longer bonds may be left out.", "The remaining notes are on the crystal's structure and ground state.", "The measured crystal that matches it was made under high pressure, and may be only metastable at normal pressure.", "A real form can lie above another if it is made at high pressure or temperature. DFT can also misrank two forms, as r²SCAN puts rutile above anatase, and hcp Co above bcc.", "The gap in r²SCAN is typically 20 to 30% too narrow, by our tests."], "caution": "Some of these results are doubtful; see the notes after them.", "structure": {"cell": {"a": 4.943, "c": 13.749}, "sites": [["Mg", "6c", 0, 0, 0.1415], ["Ge", "6c", 0, 0, 0.3463], ["O", "18f", 0.0175, 0.3759, 0.9227]], "relaxed_in": "r²SCAN", "starting_structure": "a measured one from the Crystallography Open Database"}, "values": {"host_band_gap_eV": 5.94, "stable_charges": null, "transition_levels": [{"charges": "+2/0", "above_valence_band_eV": null, "below_conduction_band_eV": null}]}, "ground_state": {"method": "r²SCAN", "program": "our DFT code", "energy_above_hull_meV_per_atom": 9, "magnetic_order": "none"}, "notes_on_the_results": {"notes": ["VASP then ran HSE06 on three of the defect's structures and on the perfect cell, with the atoms held. Those are the states that were stable in r²SCAN or might become so, and the hybrid hasn't tested any other charge. The valence-band top is the perfect cell's highest level, moved by r²SCAN's step from its k-point to the true top, and the gap of 5.9 eV is HSE06's by our DFT code.", "As the Fermi level rises through the gap, the defect's charge seems to go from +2 to 0. (+2/0) isn't settled: at a charge of +1, the study in r²SCAN, with self-interaction taken out, traps its electron, and the hybrid binds it less than that study does, and by under 0.6 eV if at all, on a structure from that study. Whatever that state's energy, the charges +2 and 0 cross 5.15 eV above the valence-band top and 0.79 eV below the conduction-band bottom. The charge of 0 may not be stable at all, since the state at a charge of +1 may lie lower. No negative state was found to be stable in the gap.", "Counting from the valence-band top, the study from r²SCAN's energies, in the same gap, has (+2/+1) at 4.62 eV; (+1/0) unsettled at 5.69 eV. That study's energy at a charge of +1 isn't plain r²SCAN's, whose self-interaction tends to spread a carrier. The trapped electron's energy is taken from its orbital, as calculated in the same structure without that carrier. Not all of that study's levels are settled.", "At a charge of +2, it has 6 O at 2.00 Å and 2 Ge at 2.41 Å. At a charge of 0, it has 6 O at 2.05 to 2.14 Å and 1 Ge at 2.31 Å.", "With self-interaction taken out, the study in r²SCAN traps an electron 1.31 eV from the conduction-band bottom, at a charge of +1. Methods can differ by half an eV or more on such a carrier, even on one structure.", "No run was made at a negative charge, since the search stops where PBEsol shows no level of the defect's own for more electrons, so such a state isn't ruled out.", "These further numbers aren't settled. A state at a charge of +1 isn't counted, since a carrier is bound less than in r²SCAN with its self-interaction taken out. If it is counted, then by HSE06's own states, at +2, +1 and 0, the metastable (+2/+1) lies 0.52 eV below the conduction-band bottom.", "HSE06 often makes so wide a gap too narrow, by a few tenths of an eV or, in the widest, by over 2 eV, so levels may lie further from one edge or both than is given, and one just inside the true gap may be missed.", "The remaining notes are on the crystal's structure and ground state.", "The crystal lies 9 meV per atom above another structure of this formula, a measured one (COD 9000963) in space group C2/c."]}, "run_times": {"this_property": ["Our DFT code, r²SCAN single point (10 atoms, 100 k-points): 6 s on 4 vCPUs (AMD EPYC).", "Our DFT code, HSE06 single point with band energies (10 atoms, 4×4×4 k-mesh, bands at 2 k-points): 13 s on 16 vCPUs (AMD EPYC).", "Our DFT code, r²SCAN single point with band energies (10 atoms, 6×6×6 k-mesh, bands at 4 k-points): 7 s on 4 vCPUs (AMD EPYC).", "Our DFT code, r²SCAN DFPT Γ-point phonons, permittivity and Born charges with their ground state (10 atoms, 100 k-points, further k-points of its own for the field's response): 8 s on 16 vCPUs (AMD EPYC).", "pydefect, finite-size charge corrections, 13 runs: 2 to 4 s each on 4 vCPUs, summing to 37 s.", "Its runs, timed or not, include those on the perfect crystal, and the semilocal search for the defect's structures."]}}